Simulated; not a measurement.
{"property": "capture of carriers at a defect's level", "host": "Hf₀.₅Zr₀.₅O₂ in hafnia's polar orthorhombic form, with Hf and Zr in alternate (001) planes", "formula": "HfZrO4", "space_group": "Pc", "defect": "Sr on a site of Hf next to Y on a site of Zr", "symbol": "Sr_Hf–Y_Zr", "level": "(-1/-2)", "series": ["Capture at the levels of Sr_Hf–Y_Zr in Hf₀.₅Zr₀.₅O₂ in hafnia's polar orthorhombic form, with Hf and Zr in alternate (001) planes", "Capture at the (-1/-2) level of Sr_Hf in Hf₀.₅Zr₀.₅O₂ in hafnia's polar orthorhombic form, with Hf and Zr in alternate (001) planes, alone and with a neighbouring defect", "Capture at the (-1/-2) level of Y_Zr in Hf₀.₅Zr₀.₅O₂ in hafnia's polar orthorhombic form, with Hf and Zr in alternate (001) planes, alone and with a neighbouring defect"], "method": "Every value is calculated by DFT, and not measured, in our plane-wave PAW DFT code. Each is under its method's name: the screened hybrid HSE06; DD-r²SCAN, which is r²SCAN with a share of 1/ε∞ = 0.205 of unscreened exact exchange; the middle-range hybrid HISS; or plain r²SCAN, whose gap is too narrow. The cell has 144 sites, on r²SCAN's lattice, with one mean-value k-point and smooth cutoffs centred on 510 eV (HSE06 and HISS) and 540 eV (DD-r²SCAN and r²SCAN). Each charge's start came from a search of many sites, shapes and spins in r²SCAN and HSE06, on an earlier build. HSE06 relaxed those starts. To find two states that a downhill path joins, one charge's structure is then given the other charge and relaxed. Each method relaxed both states at those spins, and followed each along the line through the minima, with closed shells kept unpolarised. Lower electronic states were searched for at both minima's structures, and not at the other points. The points take a looser SCF tolerance than the default, which moved a test's energy by under 0.2 meV. Where the carrier leaves its orbital on the defect, the difference of the two curves is extended as a straight line. Levels have Kumagai and Oba's correction (Phys. Rev. B 89, 195205), and count from that method's own band edges. The ions beyond the cell are added, as a second vibration that a point charge displaces, to the relaxation energies, Huang–Rhys factors, light, barriers and cross-sections. Cross-sections follow Alkauskas, Yan and Van de Walle (Phys. Rev. B 90, 075202), on each method's anharmonic curves. All take HSE06's electron–phonon coupling with the bands within 26 meV of the edge, uncorrected for the cell's charge, and a point charge's Sommerfeld factor at HSE06's harmonic mean mass. That analysis is by our own code. There is no spin–orbit coupling, dispersion term, vibrational entropy or narrowing of the gap by vibrations.", "lab_check": {"result": "This kind missed most of the marks that were set before it was compared with measurements. Only its levels passed. The figures are HSE06's, mostly for Si, Ge and GaN, and no gate oxide or silicon nitride was checked.", "levels": "Passed in HSE06 and DD-r²SCAN, and missed in the other two. 55 of 57 were found, and missed by 0.13 eV on average (10% of the gap), and by up to 0.67. DD-r²SCAN's missed by 0.13, HISS's by 0.18 and r²SCAN's by 0.28. Differences within a host missed by 0.14 eV, which is 90% of their mean size, though those over 0.2 eV had the right sign in 93% of pairs. The only three in oxides (Ga₂O₃ and ZnO) were all about 0.4 eV too shallow (34 to 71% of their depth). HSE06's gaps of GaN and AlN are 8% too narrow, and the other hybrids' 5 to 16% too wide. Oxides' gaps may be further off.", "relaxation_energies": "Missed. 20 were too large by 0.17 eV on average (53% of the measured mean), as an offset and not a factor, and the other hybrids' were larger still. In GaN about 0.07 eV of that comes from how the measured ones are defined. Changes within a host were good to 28%, and those over 0.1 eV had the right sign in 96% of pairs. Ten phonon energies were 37% too low, largely as they leave out the ions beyond the cell.", "light": "Missed. All 16 energies were too low, by 0.45 eV on average (17%; DD-r²SCAN's missed by 12% and HISS's by 11%) and by up to 1.3 in ZnO, though changes over 0.2 eV within a host all had the right sign. Ten widths in GaN were within 11% on average, but their order was unreliable.", "cross_sections": "Missed badly. 30 of 44 got a value. The 16 that release under three times their relaxation energy were off by a median factor of 10, and by up to 10⁵. The other 14 were off by a median factor of about 6,000, and by up to 10¹⁰ or more, nearly all too low, as were all 7 at attractive centres.", "barriers": "Missed. The cross-sections' own had a value for only 11, which missed by 0.02 eV on average, or as much as their size. Of the 16 classical barriers on the curves, 8 were under 0.1 eV, and the rest were 0.12 to 2.3 eV. So a high barrier or a small cross-section here doesn't show that the real capture is slow."}, "known_error": "A random sample, of 69 levels of 25 defects, was repeated in HSE06 in a cell about twice as large, at one k-point. In gaps over 2 eV the levels moved by 0.3% of the gap on average, the relaxation energies by 1.5% of their mean and the barriers by 5% of theirs. In narrower gaps those were 1.3%, 7% and 27%, the last mostly in a few cases. Cross-sections typically moved under twofold, but at worst by over 10⁵ (in Ge). By the later, fuller set of those repeats, about one in nine distances between the minima, and one in seven Huang–Rhys factors, moved by 10% or more. Searching 26 crossings in all coordinates changed their barriers by about 20% of their mean, and lowered 5 by over 0.1 eV. In a small cell, VASP's HSE06 repeated 172 sums of the two relaxation energies to 0.3% of their mean in the wider gaps, and to 0.5% in the narrower. In one more it ended in another electronic state, and was 55% higher. A barrier that rests on an extended curve is rough. Searching 61 defects again, with three times the random moves, found a lower state at 7 of their 183 stable charges (4%).", "definitions": "Q is the mass-weighted distance along the straight line from the higher charge's minimum (x = 0) to the lower's (x = 1). A charge's relaxation energy is its energy at the other's structure above its own minimum. Its phonon energy is from the cell's curvature along Q about that minimum, and its Huang–Rhys factor counts the phonons in its relaxation. A barrier on the curves is the least classical energy at which the two states meet, with the carrier at its band's edge. Tunnelling or a crossing off the line can make a real activation energy far lower, and a repulsive centre's field adds to it. Marcus's is (released − λ)²/4λ, for the mean relaxation energy λ, where the two are within twofold. A capture is inverted if it releases more than the final charge's relaxation energy. Light's energies are vertical ones, between the level and that band's edge. They're given where they lie in the gap and both charges keep the carrier on the defect, and don't show that it glows. A width is at half height, for a Gaussian. It takes one vibration along the line for all those in the cell, and so is narrower than they would give wherever soft and stiff ones both take part. A cross-section is for direct capture by many phonons alone, into one final structure, and is the coefficient over √(3kT/m), with the density-of-states mass. It leaves out capture through excited or hydrogen-like states, other vibrations, Auger capture and light, so a real one can be far larger. The carrier is taken to be in its band, though many oxides trap holes by themselves. A host's atom between the sites, with an empty site beside it, has sometimes just swung aside by about 1 Å, with its bonds whole. A small v is a vacancy.", "notes_with_values_in_HSE06_unless_they_name_another_method": ["In this host HSE06 traps a hole with no defect, about 0.35 eV from its band's edge. So a defect binds one only by as much as its level is deeper than that.", "Some of these results are doubtful; see the notes after them."], "band_gap_eV": {"HSE06": 5.62, "DD-r²SCAN": 6.33, "HISS": 6.49, "r²SCAN": 4.47}, "level_above_valence_band_eV": {"HSE06": 1.61, "DD-r²SCAN": 1.76, "HISS": 2.18, "r²SCAN": 0.56}, "distance_between_the_minima_u½Å": {"HSE06": 7.33, "DD-r²SCAN": 7.16, "HISS": 7.63, "r²SCAN": 5.23}, "longest_move_of_an_atom_Å": {"HSE06": 0.59, "DD-r²SCAN": 0.56, "HISS": 0.67, "r²SCAN": 0.35}, "part_of_each_relaxation_energy_from_ions_beyond_the_cell_eV": 0.29, "states": [{"charge": -1, "net_spin_μB": 0, "structure_in_HSE06": "One Y lies on a 7-fold site of Zr, with 8 O at 2.11 to 3.05 Å. One Sr lies on a 7-fold site of Hf, with 8 O at 2.33 to 2.90 Å. Those two atoms are 3.67 Å apart. Of the host's other atoms, these have drawn together: O–O from 2.54 to 1.45 Å and Hf–O from 3.28 to 2.32 Å.", "relaxation_energy_eV": {"HSE06": 2.32, "DD-r²SCAN": 2.39, "HISS": 3.12, "r²SCAN": 1.16}, "phonon_energy_meV": {"HSE06": 32, "DD-r²SCAN": 33, "HISS": 34, "r²SCAN": 42}, "Huang_Rhys_factor": {"HSE06": 66.0, "DD-r²SCAN": 66.0, "HISS": 86.0, "r²SCAN": 24.0}}, {"charge": -2, "net_spin_μB": 1, "structure_in_HSE06": "One Y lies on a 7-fold site of Zr, with 7 O at 2.13 to 2.41 Å. One Sr lies on a 7-fold site of Hf, with 7 O at 2.32 to 2.45 Å. Those two atoms are 3.71 Å apart.", "relaxation_is_a_rough_one_from_an_extended_curve_in": "HSE06, HISS and r²SCAN", "relaxation_energy_eV": {"HSE06": 4.44, "DD-r²SCAN": 4.42, "HISS": 4.95, "r²SCAN": 3.77}, "phonon_energy_meV": {"HSE06": 23, "DD-r²SCAN": 23, "HISS": 23, "r²SCAN": 25}, "Huang_Rhys_factor": {"HSE06": 180.0, "DD-r²SCAN": 180.0, "HISS": 200.0, "r²SCAN": 140.0}}], "electron_capture": {"reaction": "Sr_Hf–Y_Zr(-1) + e⁻ → Sr_Hf–Y_Zr(-2)", "centre": "repulsive", "energy_released_eV": {"HSE06": 4.01, "DD-r²SCAN": 4.57, "HISS": 4.31, "r²SCAN": 3.91}, "barrier_rests_on_an_extended_curve_in": "HSE06, DD-r²SCAN, HISS and r²SCAN", "barrier_on_the_curves_eV": {"HSE06": 0.01, "DD-r²SCAN": 0.0, "HISS": 0.03, "r²SCAN": "0.0 to 0.4, by where the extension begins"}, "Marcus's_barrier_eV": {"HSE06": 0.03, "DD-r²SCAN": 0.1, "HISS": 0.0}, "emitted_light_eV": {"DD-r²SCAN": 0.14}, "no_cross_section": "No usable electron–phonon coupling was obtained."}, "hole_capture": {"reaction": "Sr_Hf–Y_Zr(-2) + h⁺ → Sr_Hf–Y_Zr(-1)", "centre": "attractive", "energy_released_eV": {"HSE06": 1.61, "DD-r²SCAN": 1.76, "HISS": 2.18, "r²SCAN": 0.56}, "Marcus's_barrier_eV": {"HSE06": 0.23, "DD-r²SCAN": 0.2, "HISS": 0.21}, "absorbed_light_that_frees_the_carrier_eV": {"DD-r²SCAN": 6.19}, "no_cross_section": "No usable electron–phonon coupling was obtained."}, "agreement_between_methods": {"the_level_lies": {"in the gap's lower half": "HSE06, DD-r²SCAN, HISS and r²SCAN"}, "the_lower_barrier_on_the_curves_is": {"the electron's": "HSE06, DD-r²SCAN and HISS"}, "the_electron's_capture_is": {"not inverted": "HSE06 and HISS", "inverted": "DD-r²SCAN and r²SCAN"}, "the_hole's_capture_is": {"not inverted": "HSE06, DD-r²SCAN, HISS and r²SCAN"}, "range_of_λ_among_the_hybrids_as_percent_of_its_mean": 18}, "atoms_in_HSE06": {"orbital_that_takes_the_carrier": "By Löwdin's projections at x = 0.4 and one k-point, which can make like atoms differ, it has 44% on O3 (mostly p) and 41% on O9 (mostly p), and 3% on the half of the atoms that is furthest from the defect.", "bonds_and_near_distances_that_change_most_Å_from_-1_to_-2": ["Hf1–O14 2.317 → 3.115", "O3–O9 1.453 → 2.123", "Hf1–O9 2.611 → 2.181", "O3–Sr1 2.716 → 2.318", "O13–Sr1 2.905 → 3.168", "Zr1–O9 2.347 → 2.169"], "columns": "atom | place at x = 0, in Å from the defect's middle | move to x = 1, in Å | moments at x = 0 and 1, in μB | Bader charges likewise", "nearest_atoms": ["Y1 | -0.01 1.24 -1.35 | -0.06 0.00 0.08 | 0.00 0.00 | 2.25 2.26", "Sr1 | 0.01 -1.24 1.35 | 0.08 -0.13 0.01 | 0.00 0.04 | 1.61 1.60", "O1 | 0.74 -0.62 -1.98 | -0.01 0.01 0.01 | 0.00 0.00 | -1.38 -1.39", "O2 | 1.53 2.32 -2.54 | -0.02 -0.02 0.01 | 0.00 0.00 | -1.40 -1.40", "O3 | -1.11 1.11 0.59 | 0.39 -0.38 0.22 | 0.00 0.60 | -0.76 -0.99", "O4 | -1.28 2.69 -2.49 | -0.01 -0.01 -0.01 | 0.00 0.00 | -1.41 -1.41", "O5 | 1.30 2.32 0.12 | 0.01 0.01 -0.01 | 0.00 0.00 | -1.40 -1.40", "O6 | -1.94 0.15 -2.00 | -0.04 0.03 0.05 | 0.00 0.00 | -1.37 -1.38", "O7 | -1.35 -2.56 2.71 | -0.01 0.00 0.02 | 0.00 0.00 | -1.37 -1.37", "O8 | 1.96 -0.27 0.42 | 0.06 -0.04 0.02 | 0.00 0.00 | -1.38 -1.37", "O9 | -1.30 2.50 0.20 | -0.14 0.12 -0.04 | 0.00 0.29 | -0.77 -1.22", "O10 | 0.78 -0.38 3.46 | -0.04 -0.05 0.03 | 0.00 0.00 | -1.34 -1.34", "O11 | -1.53 -2.57 -0.02 | -0.01 -0.01 0.01 | 0.00 0.00 | -1.38 -1.38", "O12 | 1.34 -2.92 0.02 | 0.03 -0.05 -0.02 | 0.00 0.00 | -1.39 -1.39", "O13 | -1.81 0.11 3.15 | -0.13 0.10 0.03 | 0.00 0.01 | -1.38 -1.38", "Zr1 | -2.84 3.59 -1.20 | 0.03 0.00 -0.01 | 0.00 0.02 | 2.73 2.73", "Hf1 | -2.87 1.03 1.69 | 0.28 0.23 -0.26 | 0.00 0.00 | 2.74 2.76", "O14 | -4.36 -0.24 2.92 | -0.19 -0.20 0.21 | 0.00 0.00 | -1.41 -1.38"]}, "curves_in_HSE06": {"columns": "x | Q in u½Å | the cell's energy in eV above its own minimum, of Sr_Hf–Y_Zr(-1) | of Sr_Hf–Y_Zr(-2). Brackets mark a point that the curve leaves out, as one charge's electrons are changing their state there or before it, and a dash one that wasn't obtained.", "points": ["-0.50 | -3.63 | 2.643 | –", "-0.39 | -2.83 | 1.439 | –", "-0.27 | -1.99 | 0.631 | –", "-0.17 | -1.26 | 0.227 | (4.402)", "0.00 | 0.00 | 0.000 | (3.949)", "0.20 | 1.47 | 0.214 | 2.585", "0.40 | 2.93 | 0.695 | 1.380", "0.60 | 4.40 | 1.253 | 0.583", "0.80 | 5.87 | 1.723 | 0.141", "1.00 | 7.33 | 2.037 | 0.000", "1.20 | 8.79 | (2.300) | 0.132", "1.42 | 10.45 | (2.729) | 0.603", "1.64 | 12.04 | – | 1.462", "1.83 | 13.39 | – | 2.654"]}, "host_crystal": {"primitive_cell_Å": ["0.0000 5.0511 0.0000", "-0.0077 0.0000 5.0781", "5.2654 0.0000 -0.0080"], "supercell_matrix": [[-2, 1, -1], [1, -2, -1], [-1, -2, 1]], "nearest_image_Å": 12.5, "means_over_directions_in_r²SCAN": {"optical_permittivity": 4.88, "static_permittivity": 23.6, "mean_longitudinal_optical_phonon_meV": 83}, "masses_of_one_band_and_valley_in_HSE06": {"electron": {"density_of_states": 1.8, "harmonic_mean": 1.8}, "hole": {"density_of_states": 2.5, "harmonic_mean": 1.7}}}, "notes_on_the_results": {"notes_with_values_in_HSE06_unless_they_name_another_method": ["At the other charge's structure Sr_Hf–Y_Zr(-1) has a lower electronic state than the one whose values are given: by 0.61 eV in HSE06 (net spin 2 μB), 0.78 eV in DD-r²SCAN (net spin 2 μB), 0.99 eV in HISS (net spin 2 μB) and 0.41 eV in r²SCAN (net spin 2 μB).", "Sr_Hf–Y_Zr(-2) is never the lowest charge (a negative U), by at least 0.23 eV: -1 and -3 are equal at 1.38 eV from the valence band's edge.", "In the search for starts this pair at -2 lay above its separated parts at every Fermi level, so there it isn't bound, and would last only while they can't move.", "In DD-r²SCAN the carrier changes its orbital on the defect between the minima. The curves keep to one orbital, so barriers beyond that change are less sure.", "In HISS an atom moves by over 0.6 Å, so one straight vibration describes the change only roughly.", "In r²SCAN an atom ended over 0.25 Å from its start, so the values are for another structure than HSE06's."]}, "run_times": ["HSE06 relaxation and search for lower electronic states in our DFT code, 3 runs (144 atoms): 30 to 37 s each on one H100.", "HSE06 in our DFT code: both charges' relaxations, the points of both curves, and the searches for lower electronic states (144 atoms): 333 s on one H100.", "HSE06 relaxation of the perfect supercell, and band edges in the primitive cell, in our DFT code (144 atoms): 24 s on one H200.", "HSE06 electron–phonon couplings with the band edges in our DFT code (144 atoms): 64 s on one H100.", "DD-r²SCAN in our DFT code: both charges' relaxations, the points of both curves, and the searches for lower electronic states (144 atoms): 325 s on one H100.", "DD-r²SCAN relaxation of the perfect supercell, and band edges in the primitive cell, in our DFT code (144 atoms): 24 s on one H200.", "HISS in our DFT code: both charges' relaxations, the points of both curves, and the searches for lower electronic states (144 atoms): 432 s on one H100.", "HISS relaxation of the perfect supercell, and band edges in the primitive cell, in our DFT code (144 atoms): 34 s on one H200.", "r²SCAN in our DFT code: both charges' relaxations, the points of both curves, and the searches for lower electronic states (144 atoms): 963 s on 32 vCPUs (Intel Xeon 6975P-C).", "r²SCAN relaxation of the perfect supercell, and band edges in the primitive cell, in our DFT code (144 atoms): 17 s on 32 vCPUs (AMD EPYC)."]}